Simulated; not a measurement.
{"formula": "NaAgNpBr6", "space_group": "P-31c", "property": "orbital make-up of the electronic states", "method": {"name": "r²SCAN+U (U = 1 eV on Np), with Löwdin's projections of the states", "program": "dft", "known_error": "We haven't tested it with a U on an f shell, and without a U another choice of orbitals often changes a share by 10 to 60% of itself, and typically moves a centre by 0.1 eV, or by 0.3 for an early metal's d and 0.7 for a metal's p."}, "notes": ["The DFT code projects the states on free atoms' orbitals, made orthogonal by Löwdin's method, and our own script averages over energy, so counts and shares are approximate.", "A shell's centre is the mean energy of the middle 80% of its filled states, over all its element's atoms, and its marks are the means around their 10% and 90% points. Its count includes its share of the bonds, so a formally empty shell has one too.", "Energies are from the valence-band top, and states are counted down to −12 eV, or −17 for Np 6d and Br 4p. A shell may have gaps between its marks, so its centre is a mean and needn't be a level. Weight in a distant band can pull a mark far out, and the centre too.", "The U lowers the filled states of the shell that it acts on and raises the empty ones, so these figures depend on its size.", "In reality the 5f states of Np are much changed by spin–orbit coupling and by correlation, which are left out, so their figures are only a rough guide.", "The shares of the highest filled and the lowest empty state are means over any states that are degenerate with them. Those within 0.3 eV can differ, since a flatter band nearby can outweigh that state.", "The rest of the states lies in shells that aren't named, such as most elements' outer s, or in no orbital, as between the atoms. Most metals' empty p shells aren't projected on, so their neighbours' counts and shares take in part of that weight.", "The d shell of Np is wide enough to take in part of the neighbours' states, so its weight in the filled states can be too high.", "These states are calculated without spin–orbit coupling, which would split Br 4p.", "The remaining notes are on the crystal's structure and ground state.", "The ground state's moments on neptunium are the spins alone, without the orbital moments that spin–orbit coupling brings. The real moments on neptunium, and their order, may be quite different, or they may vanish.", "r²SCAN+U can choose the wrong magnetic order, or give one to a crystal that really has none."], "caution": "The crystal's structure or ground state is in some doubt; see the notes after the results.", "structure": {"cell": {"a": 7.162, "c": 12.712}, "sites": [["Na", "2c", "1/3", "2/3", 0.25], ["Ag", "2b", 0, 0, 0], ["Np", "2d", "2/3", "1/3", 0.25], ["Br", "12i", 0.018, 0.347, 0.6242]], "relaxed_in": "r²SCAN+U (U = 1 eV on Np)", "starting_structure": "a calculated one from the Alexandria database"}, "values": {"filled_shells": {"Ag 4d": {"electrons_per_atom": 9.9, "centre_eV": -1.77, "lower_mark_eV": -3.0, "upper_mark_eV": -0.3}, "Np 6d": {"electrons_per_atom": 2.2, "centre_eV": null, "lower_mark_eV": null, "upper_mark_eV": -1.3}, "Np 5f": {"electrons_per_atom": 3.8, "centre_eV": -1.29, "lower_mark_eV": -2.1, "upper_mark_eV": -0.4}, "Br 4p": {"electrons_per_atom": 5.4, "centre_eV": -1.71, "lower_mark_eV": -3.1, "upper_mark_eV": -0.5}}, "shares_within_0.3_eV_of_the_valence_band_top_percent": {"Br 4p": 58, "Ag 4d": 32, "Np 5f": 7, "Np 6d": 1, "the rest": 2}, "shares_within_0.3_eV_of_the_conduction_band_bottom_percent": {"Np 5f": 82, "Br 4p": 15, "Ag 4d": 1, "the rest": 2}, "shares_of_the_highest_filled_state_percent": {"Br 4p": 63, "Ag 4d": 33, "Np 5f": 3, "the rest": 1}, "shares_of_the_lowest_empty_state_percent": {"Np 5f": 84, "Br 4p": 12, "the rest": 4}}, "ground_state": {"method": "r²SCAN+U", "program": "dft", "energy_above_hull_meV_per_atom": 2, "magnetic_order": "antiferromagnetic", "kind_of_order_is_decided_in_this_method": false}, "notes_on_the_results": {"notes": ["Part of Np 6d lies far down, among the s bands, which pull its lower mark down to −13.9 eV, and can pull its centre too, which comes out at −3.95 eV, so neither is given as a value.", "The remaining notes are on the crystal's structure and ground state.", "The magnetic order is undecided, since the lowest states are too close to rank with confidence. The spins lie 7.2 Å or more apart and hardly couple, so they would be paramagnetic at all but the lowest temperatures.", "The gap depends on the order: in r²SCAN+U and on the same k-points, another state, with a net moment of 3.0 μB per formula unit, has a gap that is 0.09 eV narrower.", "The electrons with a U may settle in several states, and this is the lowest that a search found in this cell."]}, "run_times": {"this_property": ["r²SCAN+U single point with density of states (18 atoms, 48 k-points, 405-point k-mesh for the density of states, spin-polarised): 2.6 min on 16 vCPUs (Intel Xeon)."]}}